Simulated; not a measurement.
{"material": "LaPtSn", "space_group": "P-62m (189)", "method": "Plane-wave PAW DFT in our DFT code, on a perfect, fully ordered crystal, which may really be disordered, or stable only at another pressure or temperature. The main method, r²SCAN, relaxed it at 0 K within its space group, and searched its primitive cell for a lower electronic or magnetic state. Its Fermi surface is in r²SCAN, PBEsol, LAK (the meta-GGA of Lebeda, Aschebrock and Kümmel), HSE06 and r²SCAN with spin–orbit coupling, all from that structure and any moments, with no further search. Spin–orbit coupling is left out unless it's named. The interpolated bands were cut into sheets at a row of energies, for a thermal mean at 295 K, and Chambers's formula was summed over the electrons' semiclassical orbits on them, without magnetic breakdown. Except in any section on phonons, the scattering isn't calculated. Every state is assumed to have either the same mean free path λ or the same relaxation time, whose size then cancels from the weak-field Hall coefficient.", "definitions": "The Hall tensor R is that of E = (R B) × J, and is negative for electrons. Its mean is a third of its trace. The Hall density is 1/|eR|, from that mean, and counts the carriers only for a single round pocket. ρλ is the resistivity times an equal path, and its mean is that of the mean conductivity. The Hall mobility is the size of the mean R over the mean resistivity, so in an anisotropic metal it mixes directions. It's left out where the anisotropy is extreme, or puts it above the mobility for every choice of axes. The ballistic conductance is per area of the named plane. x lies along a, y in the plane of a and b, and z at right angles to both.", "tests": "Our tests, as shares of a Hall tensor's largest component (or of 0.5e-10 m³/C, if that is more), for assumed scattering: in the main method, finer meshes and sheets moved about 4,000 metals' tensors at 0 K by a median 0.3%, about one in 100 by over 10%, and the worst by 56%. Our own sum over the triangles stands in for the orbits where the usual sheets failed, where ρλ differs over tenfold between directions, or where the tensors at 0 and 295 K lie very far apart. In PBEsol, VASP with BoltzTraP2 repeated 131 cells of up to 8 atoms within a median 2.5% for equal paths and 5% for equal times, though a tenth were over about 20% off, and the worst 73%. The finer settings moved the mean transverse magnetoresistance at 100 T nm by a median 0.3% of itself and up to 20%, where it's over 0.001%. HSE06's k-mesh is twice as coarse as the others', and neither it nor the phonons' meshes were tested.", "lab_check": "Our Hall coefficients missed their lab check, which was fixed beforehand for equal paths. In 15 nonmagnetic compounds at room temperature, two of them silicides and none an aluminide, the main method's differed from the measured ones by a median 59%, with one sign wrong, and 5 of 14 elements' signs were wrong too. For equal times the compounds' differed by 57%, with no sign wrong. With the phonons' own scattering they differed by 39%, with no sign wrong, in the 14 that gave a value. Most of the measurements are of films or were read off figures, and three doubtful ones were left out. Other studies of three of our worst misses, which we looked for only afterwards, differ from those used by up to tenfold and lie nearer to ours, so these figures may overstate our errors up to twofold.", "series": ["Crystals in P-62m with 1+2 Pt, 3 Sn and 3 X in the primitive cell: Hall coefficients", "Crystals in P-62m with 3 La, 3 Sn and 1+2 X in the primitive cell: Hall coefficients"], "doubts": ["Some of these results are doubtful; see the notes after them."], "with_the_phonons'_scattering": "Its phonons weren't calculated, so its stability is unchecked too.", "Hall_coefficient_at_295_K_for_assumed_scattering_1e-10_m3_C": {"r²SCAN": {"equal_mean_free_paths": {"field along a": -1.28, "field along c": -25.9, "mean": -9.5}, "equal_relaxation_times": {"field along a": -0.669, "field along c": 9.78, "mean": 2.81}}, "PBEsol": {"equal_mean_free_paths": {"field along a": -1.05, "field along c": -20.7, "mean": -7.59}, "equal_relaxation_times": {"field along a": -0.197, "field along c": 9.07, "mean": 2.89}}, "LAK": {"equal_mean_free_paths": {"field along a": -1.92, "field along c": -24.3, "mean": -9.39}, "equal_relaxation_times": {"field along a": -1.83, "field along c": 7.8, "mean": 1.38}}, "HSE06": {"equal_mean_free_paths": {"field along a": -2.46, "field along c": -5.86, "mean": -3.59}, "equal_relaxation_times": {"field along a": -2.65, "field along c": 9.55, "mean": 1.42}}, "r²SCAN with spin–orbit coupling": {"equal_mean_free_paths": {"field along a": -2.79, "field along c": -14.8, "mean": -6.79}, "equal_relaxation_times": {"field along a": -1.74, "field along c": -2.77, "mean": -2.08}}}, "its_mean_for_equal_paths": {"sign": "All 5 methods with a value have it negative, though they share that assumption.", "range_across_methods_1e-10_m3_C": 5.91, "as_percent_of_their_mean_size": 80.0, "equal_times_give_the_opposite_sign_in": ["r²SCAN", "PBEsol", "LAK", "HSE06"]}, "from_that_mean": {"r²SCAN with spin–orbit coupling": {"sign": "as of electrons", "Hall_density_1e22_per_cm3": 0.92, "Hall_density_per_atom": 0.22, "Hall_mobility_for_each_nm_of_path_cm2_V_s": 1.45}}, "by_band_in_r²SCAN_for_equal_paths": {"about": "The bands near the Fermi level, upwards in energy, but for those with next to no part. Two that a screw axis sticks together on a face of the zone count as one.", "bands": [{"percent_of_the_conductivity": 3.4, "part_of_the_mean_Hall_coefficient_1e-10_m3_C": 6.24}, {"percent_of_the_conductivity": 14.2, "part_of_the_mean_Hall_coefficient_1e-10_m3_C": 6.81}, {"percent_of_the_conductivity": 47.3, "part_of_the_mean_Hall_coefficient_1e-10_m3_C": 0.137}, {"percent_of_the_conductivity": 34.0, "part_of_the_mean_Hall_coefficient_1e-10_m3_C": -21.8}, {"percent_of_the_conductivity": 1.1, "part_of_the_mean_Hall_coefficient_1e-10_m3_C": -0.895}, {"percent_of_the_conductivity": 0.0, "part_of_the_mean_Hall_coefficient_1e-10_m3_C": -0.016}]}, "magnetoresistance": {"about": "The rise of the resistivity in a field, in % and to no finer than 0.001, for equal paths. It depends only on the field times the path. A mean is over fields and currents along x, y and z. These values have no lab check.", "transverse_mean": {"r²SCAN": {"100 T nm": 1.2, "1000 T nm": 51.0}, "PBEsol": {"100 T nm": 1.2, "1000 T nm": 50.0}, "LAK": {"100 T nm": 1.2, "1000 T nm": 52.0}, "HSE06": {"100 T nm": 1.0, "1000 T nm": 49.0}, "r²SCAN with spin–orbit coupling": {"100 T nm": 1.2, "1000 T nm": 51.0}}, "longitudinal_mean": {"r²SCAN": {"100 T nm": 0.26, "1000 T nm": 5.3}, "PBEsol": {"100 T nm": 0.27, "1000 T nm": 5.3}, "LAK": {"100 T nm": 0.29, "1000 T nm": 6.7}, "HSE06": {"100 T nm": 0.3, "1000 T nm": 8.9}, "r²SCAN with spin–orbit coupling": {"100 T nm": 0.37, "1000 T nm": 9.0}}, "in_r²SCAN_at_100_T_nm": {"field along x": {"current along x": 0.35, "current along y": 1.2, "current along z": 0.3}, "field along y": {"current along x": 1.2, "current along y": 0.35, "current along z": 0.3}, "field along z": {"current along x": 2.1, "current along y": 2.1, "current along z": 0.083}}}, "Fermi_surface": {"r²SCAN": {"rho_lambda_1e-16_ohm_m2": {"along a": 75.2, "along c": 26.3, "mean": 46.4}, "mean_speed_1e5_m_s": 4.06, "ballistic_conductance_1e15_S_m2": {"(0001)": 0.22, "(10-10)": 0.103, "(11-20)": 0.106, "(10-11)": 0.204}}, "PBEsol": {"rho_lambda_1e-16_ohm_m2": {"along a": 66.8, "along c": 25.4, "mean": 43.3}, "mean_speed_1e5_m_s": 3.8, "ballistic_conductance_1e15_S_m2": {"(0001)": 0.231, "(10-10)": 0.117, "(11-20)": 0.12, "(10-11)": 0.215}}, "LAK": {"rho_lambda_1e-16_ohm_m2": {"along a": 80.9, "along c": 26.9, "mean": 48.5}, "mean_speed_1e5_m_s": 4.11, "ballistic_conductance_1e15_S_m2": {"(0001)": 0.214, "(10-10)": 0.0968, "(11-20)": 0.0997, "(10-11)": 0.197}}, "HSE06": {"rho_lambda_1e-16_ohm_m2": {"along a": 75.5, "along c": 26.0, "mean": 46.2}, "mean_speed_1e5_m_s": 4.71, "ballistic_conductance_1e15_S_m2": {"(0001)": 0.224, "(10-10)": 0.103, "(11-20)": 0.106, "(10-11)": 0.206}}, "r²SCAN with spin–orbit coupling": {"rho_lambda_1e-16_ohm_m2": {"along a": 76.5, "along c": 26.3, "mean": 46.7}, "mean_speed_1e5_m_s": 3.99, "ballistic_conductance_1e15_S_m2": {"(0001)": 0.222, "(10-10)": 0.104, "(11-20)": 0.106, "(10-11)": 0.203}}}, "at_0_K": {"Hall_coefficient_1e-10_m3_C": {"r²SCAN": {"equal_mean_free_paths": {"field along a": -0.14, "field along c": -33.0, "mean": -11.1}, "equal_relaxation_times": {"field along a": -1.05, "field along c": 7.24, "mean": 1.72}}, "PBEsol": {"equal_mean_free_paths": {"field along a": 0.596, "field along c": -26.4, "mean": -8.41}, "equal_relaxation_times": {"field along a": -0.466, "field along c": 7.21, "mean": 2.09}}, "LAK": {"equal_mean_free_paths": {"field along a": -1.81, "field along c": -33.9, "mean": -12.5}, "equal_relaxation_times": {"field along a": -2.35, "field along c": 4.86, "mean": 0.051}}, "HSE06": {"equal_mean_free_paths": {"field along a": -3.02, "field along c": -2.6, "mean": -2.88}, "equal_relaxation_times": {"field along a": -3.01, "field along c": 9.32, "mean": 1.1}}, "r²SCAN with spin–orbit coupling": {"equal_mean_free_paths": {"field along a": -3.4, "field along c": -12.8, "mean": -6.54}, "equal_relaxation_times": {"field along a": -2.32, "field along c": -4.87, "mean": -3.17}}}, "largest_change_of_a_component_with_finer_meshes_and_sheets_in_r²SCAN": {"equal_mean_free_paths": {"1e-10_m3_C": 0.077, "percent_of_the_largest_component": 0.2}, "equal_relaxation_times": {"1e-10_m3_C": 0.15, "percent_of_the_largest_component": 2.1}}}, "copper_calculated_likewise": {"Hall_coefficient_at_295_K_1e-10_m3_C": {"with_the_phonons'_scattering": {"r²SCAN": -0.399, "PBEsol": -0.389, "RPBE": -0.477}, "equal_mean_free_paths": {"r²SCAN": -0.357, "PBEsol": -0.358, "LAK": -0.35, "HSE06": -0.375}, "equal_relaxation_times": {"r²SCAN": -0.452, "PBEsol": -0.453, "LAK": -0.444, "HSE06": -0.472}}, "transverse_magnetoresistance_at_100_T_nm_percent": {"r²SCAN": 0.027, "PBEsol": 0.027, "LAK": 0.027, "HSE06": 0.028}}, "structure_in_r²SCAN": {"conventional_cell": {"lengths_A": [7.6916, 7.6916, 4.2031], "angles_deg": [90.0, 90.0, 120.0]}, "primitive_vectors_A": [[7.6916, 0.0, 0.0], [-3.8458, 6.6611, 0.0], [0.0, 0.0, 4.2031]], "fractional_sites": [["La", 0.4143, 0.0, 0.0], ["La", 0.0, 0.4143, 0.0], ["La", 0.5857, 0.5857, 0.0], ["Pt", 0.0, 0.0, 0.0], ["Pt", 0.3333, 0.6667, 0.5], ["Pt", 0.6667, 0.3333, 0.5], ["Sn", 0.7522, 0.0, 0.5], ["Sn", 0.0, 0.7522, 0.5], ["Sn", 0.2478, 0.2478, 0.5]]}, "notes_on_the_results": {"doubts": ["The mean Hall coefficient's sign depends on the scattering: r²SCAN's for equal paths is the opposite of that for equal times, and so may be wrong.", "In r²SCAN its ρλ differs 2.9-fold between directions, so a polycrystal's Hall coefficient can lie far from this mean."]}, "run_times": ["r²SCAN relaxation of the crystal, with a search for lower electronic states, in our DFT code (9 atoms): 329 s on 32 vCPUs (AMD EPYC 9755).", "r²SCAN Fermi sheets at 295 K, with their orbits in a magnetic field, in our DFT code (9 atoms): 280 s on 16 vCPUs (Intel Xeon).", "r²SCAN Fermi sheets at 0 K, with their orbits in a magnetic field, in our DFT code, 2 runs (9 atoms): 44 to 95 s each on 16 vCPUs (Intel Xeon).", "PBEsol Fermi sheets at 295 K, with their orbits in a magnetic field, in our DFT code (9 atoms): 126 s on 16 vCPUs (Intel Xeon).", "PBEsol Fermi sheets at 0 K, with their orbits in a magnetic field, in our DFT code (9 atoms): 22 s on 16 vCPUs (Intel Xeon).", "LAK Fermi sheets at 295 K, with their orbits in a magnetic field, in our DFT code (9 atoms): 178 s on 16 vCPUs (Intel Xeon).", "LAK Fermi sheets at 0 K, with their orbits in a magnetic field, in our DFT code (9 atoms): 88 s on 16 vCPUs (Intel Xeon).", "HSE06 Fermi sheets at 295 K, with their orbits in a magnetic field, in our DFT code (9 atoms): 633 s on 16 vCPUs (Intel Xeon).", "HSE06 Fermi sheets at 0 K, with their orbits in a magnetic field, in our DFT code (9 atoms): 178 s on 16 vCPUs (Intel Xeon).", "r²SCAN with spin–orbit coupling Fermi sheets at 295 K, with their orbits in a magnetic field, in our DFT code (9 atoms): 187 s on 16 vCPUs (AMD EPYC).", "r²SCAN with spin–orbit coupling Fermi sheets at 0 K, with their orbits in a magnetic field, in our DFT code (9 atoms): 267 s on 16 vCPUs (Intel Xeon)."]}